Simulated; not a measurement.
{"formula": "LaCoSn5", "space_group": "P4/mmm", "property": "orbital make-up of the electronic states", "method": {"name": "r²SCAN, with Löwdin's projections of the states", "program": "our DFT code", "known_error": "In our tests on 61 crystals, our DFT code and VASP agreed within 0.05 eV on a centre and 1 point on a share nine times in ten, but another choice of orbitals often changes a share by 10 to 60% of itself, and typically moves a centre by 0.1 eV, or by 0.3 for an early metal's d and 0.7 for a metal's p."}, "notes": ["Our DFT code projects the states on free atoms' orbitals, made orthogonal by Löwdin's method, and our own script averages over energy, so counts and shares are approximate.", "A shell's centre is the mean energy of the middle 80% of its filled states, over all its element's atoms, and its marks are the means around their 10% and 90% points. Its count includes its share of the bonds, so a formally empty shell has one too.", "Energies are from the Fermi level, and states are counted down to −12 eV, or −17 for La 5d, Sn 5s and Sn 5p. A shell may have gaps between its marks, so its centre is a mean and needn't be a level. Weight in a distant band can pull a mark far out, and the centre too.", "Densities of states are of both spins, and are converged to about 5%, except beside narrow peaks and in dips. Those at the Fermi level are averaged over about 0.1 eV, so beside a steep edge they take in its tail.", "The rest of the states lies in shells that aren't named, such as most elements' outer s, or in no orbital, as between the atoms. Most metals' empty p shells aren't projected on, so their neighbours' counts and shares take in part of that weight.", "The d shell of La is wide enough to take in part of the neighbours' states, so its weight in the filled states and at the Fermi level can be too high.", "The f shell of La is empty in the free atom, so its count is mixed in from other states, and its weight in the filled states and at the Fermi level depends much on the projection.", "These states are calculated without spin–orbit coupling, which would split Sn 5p.", "The remaining notes are on the crystal's structure and ground state.", "r²SCAN puts the magnetic metals Cr, Fe and Co too low in energy beside many of their compounds, so one that has been made can seem unstable, most of all where that element is among its competing phases. r²SCAN puts grey tin, the reference for Sn, about 0.1 eV per atom too far below white tin, the metal (against the real difference in Mehl et al., arXiv:2010.07168). So a metal's formation energy can be about 0.1 eV too high for each Sn atom, as our fit to measured intermetallics also finds, with a wide scatter. That changes its energy above the hull only where elemental Sn is a competing phase.", "r²SCAN can give a metal moments that are too large, or that the real one lacks, and can choose the wrong order."], "structure": {"cell": {"a": 4.642, "c": 7.865}, "sites": [["La", "1a", 0, 0, 0], ["Co", "1b", 0, 0, 0.5], ["Sn", "1c", 0.5, 0.5, 0], ["Sn", "4i", 0, 0.5, 0.313]], "relaxed_in": "r²SCAN", "starting_structure": "a calculated one from the Alexandria database"}, "values": {"filled_shells": {"La 5d": {"electrons_per_atom": 2.3, "centre_eV": -3.35, "lower_mark_eV": -7.8, "upper_mark_eV": -0.8}, "La 4f": {"electrons_per_atom": 0.3, "centre_eV": -1.32, "lower_mark_eV": -4.3, "upper_mark_eV": -0.2}, "Co 3d": {"electrons_per_atom": 8.0, "centre_eV": -1.9, "lower_mark_eV": -3.3, "upper_mark_eV": -0.7}, "Sn 5s": {"electrons_per_atom": 1.5, "centre_eV": -7.38, "lower_mark_eV": -10.0, "upper_mark_eV": -2.6}, "Sn 5p": {"electrons_per_atom": 2.5, "centre_eV": -3.33, "lower_mark_eV": -7.9, "upper_mark_eV": -0.8}}, "states_at_the_fermi_level_per_eV_per_atom": 0.41, "mean_states_per_eV_per_atom_in_ranges_from_the_fermi_level": {"−1.5 to 0 eV": 0.63, "−0.3 to 0 eV": 0.4, "0 to 0.3 eV": 0.51, "0 to 1.5 eV": 0.61}, "shares_at_the_fermi_level_percent": {"Sn 5p": 45, "Co 3d": 22, "Sn 5s": 12, "La 5d": 12, "La 4f": 5, "the rest": 4}, "states_at_the_fermi_level_per_eV_per_atom_of_its_element": {"La 5d": 0.33, "La 4f": 0.13, "Co 3d": 0.64, "Sn 5s": 0.069, "Sn 5p": 0.26}}, "ground_state": {"method": "r²SCAN", "program": "our DFT code", "energy_above_hull_meV_per_atom": 85, "magnetic_order": "antiferromagnetic"}, "notes_on_the_results": {"notes": ["Within 1.5 eV of the Fermi level the density of states, per eV and atom and averaged over about 0.1 eV, is highest (0.82) at −1.40 eV. Within 1.5 eV of the Fermi level it is lowest (0.39) at −0.05 eV."]}, "run_times": {"this_property": ["Our DFT code, r²SCAN single point with density of states (14 atoms, 160 k-points, 882-point k-mesh for the density of states, spin-polarised): 1.7 min on 16 vCPUs (Intel Xeon)."]}}